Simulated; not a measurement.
{"formula": "Sr2AgIn3", "space_group": "Cm", "property": "electric field gradients and quadrupole couplings", "method": {"name": "r²SCAN", "program": "dft", "known_error": "In our tests on 74 crystals, 83 quadrupole couplings of various elements lay typically 10% from the measured ones, and within 25% four times in five, though small ones can be far off."}, "notes": ["The gradients are for atoms at rest. Vzz is the tensor's principal value of largest size. A coupling is the size of eQVzz/h, for the isotope's tabulated quadrupole moment Q (Stone, IAEA, INDC(NDS)-0833, 2021). A site's number counts its element's sites in the structure's order.", "Spin–orbit coupling is left out, which can move the gradients at and beside In. In our tests it moved some heavy elements' by next to nothing, and Bi's in Bi₂Se₃ by over half."], "caution": "Some of these results are doubtful; see the notes after them.", "values": {"sites": {"Sr1": {"Vzz_1e21_V_per_m2": 1.64, "asymmetry": 0.1, "isotope": "87Sr", "quadrupole_coupling_size_MHz": 12.1, "highest_NQR_line_MHz": 2.01}, "Sr2": {"Vzz_1e21_V_per_m2": 1.44, "asymmetry": 0.12, "isotope": "87Sr", "quadrupole_coupling_size_MHz": 10.6, "highest_NQR_line_MHz": 1.77}, "Ag": {"Vzz_1e21_V_per_m2": 6.05, "asymmetry": 0.17}, "In1": {"Vzz_1e21_V_per_m2": 8.32, "asymmetry": 0.01, "Vzz_axis": "towards a neighbouring Ag", "isotope": "115In", "quadrupole_coupling_size_MHz": 155, "highest_NQR_line_MHz": 25.9}, "In2": {"Vzz_1e21_V_per_m2": 4.74, "asymmetry": 0.84, "Vzz_axis": "towards a neighbouring In", "isotope": "115In", "quadrupole_coupling_size_MHz": 88.4, "highest_NQR_line_MHz": 13.9}, "In3": {"Vzz_1e21_V_per_m2": 8.85, "asymmetry": 0.06, "Vzz_axis": "at 78° to its shortest bond (to Ag)", "isotope": "115In", "quadrupole_coupling_size_MHz": 165, "highest_NQR_line_MHz": 27.5}}}, "structure": {"cell": {"a": 11.721, "b": 4.943, "c": 8.017, "beta": 132.19}, "sites": [["Sr", "2a", 0, 0, 0], ["Sr", "2a", 0.0885, 0, 0.5923], ["Ag", "2a", 0.3786, 0, 0.5782], ["In", "2a", 0.3838, 0, 0.1954], ["In", "2a", 0.6992, 0, 1.0032], ["In", "2a", 0.7161, 0, 0.4092]], "relaxed_in": "r²SCAN", "starting_structure": "a calculated one from the Alexandria database"}, "ground_state": {"method": "r²SCAN", "program": "dft", "energy_above_hull_meV_per_atom": 9, "magnetic_order": "none"}, "notes_on_the_results": {"notes": ["By Löwdin's projections, In1's p orbital along the axis of Vzz holds 0.71 electrons, and the two across it 0.75 each on average; In2's p orbital along the axis of Vzz holds 0.73 electrons, and the two across it 0.79 each on average; In3's p orbital along the axis of Vzz holds 0.66 electrons, and the two across it 0.85 each on average. These counts move charge from anions to cations, so they compare only between sites with like neighbours, and to about 0.03 electron. In our tests an imbalance of under 0.2 electron followed the gradient poorly.", "At Sr1, Sr2 and Ag, a coarser mesh of k-points may change the gradient by up to a quarter, or by 0.04 × 10²¹ V/m² where it is small.", "Where the asymmetry is near 1, Vzz's sign and axis say little."]}, "run_times": {"this_property": ["r²SCAN single point with electric field gradients, 2 runs (6 atoms): 22 s (1,176 k-points) and 41 s (2,400 k-points) on 16 vCPUs (AMD EPYC).", "r²SCAN single point (6 atoms, 540 k-points): 60 s on 4 vCPUs (AMD EPYC).", "Together these used 21 vCPU-minutes."]}}